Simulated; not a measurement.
{"formula": "Mg2NiIr", "space_group": "P4/mmm", "property": "magnetic ground state among collinear orders", "method": {"name": "r²SCAN", "program": "dft", "known_error": "On metals of V to Ni other than oxides and halides in our tests, it told rightly whether a magnet has a net moment or is an antiferromagnet in 82 of 96, made strong magnets' net moments 14% too large on average, and gave moments to 13 of 22 that have no magnetic order. Its competing phases and elements may have used any of our builds. Put on one zero, their energies agreed within 0.13 meV per atom in nine of ten, but about one magnetic run in fifty ended in another state."}, "notes": ["The moments are spins alone, and a site's is that within a sphere whose radius is about 0.4 of its atom's shortest bond.", "The values with spin–orbit coupling rest on a further run, with no atom moved and the spins started along c. All the others leave it out.", "Plain r²SCAN's moments in the antiferromagnetic metals that we tested were about right where the measured ones are large, but 1 to 2 μB too high where those are about 2 μB or less. Plain r²SCAN also gives moments, small or large, to many metals that have no magnetic order."], "caution": "Some of these results are doubtful; see the notes after them.", "values": {"magnetic_order": "antiferromagnetic", "kind_of_order_is_decided_in_this_method": false, "net_moment_μB_per_formula_unit": 0.0, "site_moments_μB": {"Ni": [0.32, -0.32]}, "with_spin_orbit": {"sizes_of_spin_moments_μB": {"Ni": 0.3}}, "without_it_on_the_same_k_points": {"sizes_of_spin_moments_μB": {"Ni": 0.33}}, "list_of_orders": [{"order": "the ground state's order (spins opposed in 1/4 of the Ni–Ni pairs at 4.26 Å)", "energy_meV_per_magnetic_atom": -3.1}, {"order": "spins opposed in half of the Ni–Ni pairs at 4.26 Å", "energy_meV_per_magnetic_atom": 0.0}, {"order": "parallel spins", "energy_meV_per_magnetic_atom": 0}, {"order": "spins opposed in all of the Ni–Ni pairs at 4.26 Å (0.2 μB on Ni)", "energy_meV_per_magnetic_atom": 0.5}]}, "structure": {"cell": {"a": 4.263, "c": 3.141}, "sites": [["Mg", "2e", 0, 0.5, 0.5], ["Ni", "1a", 0, 0, 0], ["Ir", "1c", 0.5, 0.5, 0]], "relaxed_in": "r²SCAN", "starting_structure": "a calculated one from the Alexandria database"}, "ground_state": {"method": "r²SCAN", "program": "dft", "energy_above_hull_meV_per_atom": 67}, "notes_on_the_results": {"notes": ["By their coarse meshes of k-points, the list's energies can be several meV off.", "The magnetic order is undecided, since the lowest states are too close to rank with confidence. The values are for one of them. Spins are parallel out to 3.14 Å, and opposed in 1/4 of the Ni–Ni pairs at 4.26 Å and in 1/4 at 5.30 Å. The spins form (100) layers 4.3 Å apart, two up and two down. DFT often gives a metal weak moments that the real one lacks, so this one's may not be real.", "This is the lowest state found from eight collinear starts. The list's distances and energies, per Ni, are from rougher runs with fewer k-points, on the structure relaxed from parallel spins. With the two compared states relaxed and with the full k-points, this state lies 2.3 meV per Ni below parallel spins. The list leaves out the state without moments, which lies at +1.4."]}}